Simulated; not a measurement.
{"series": "Splitting the dimer of InCl2Z, in the gas", "what_changes": "the ligand Z", "about": "These values are gathered from the members' own records, and the series may have further members that aren't given here. A pair of members is compared in the methods that have both. The methods disagree on it if two put it in opposite orders, each by more than any stated margin, and it's otherwise too close to tell if one is within that margin. Signs are counted likewise. A percentage is null where the mean size is within the margin. Agreement between methods doesn't show that they're right.", "quantities": [{"quantity": "the reaction's enthalpy at 298 K, in kJ/mol", "methods_and_checks": ["Single points, in Gaussian bases, on PBE0-D3(BJ) structures, with shared vibrational and spin–orbit terms. CCSD(T) is in a triple-zeta basis, with MP2's correction to quadruple zeta. A member may never have been made. The check that follows covers only the members that are marked as within it. On 20 measured enthalpies of splitting dimers (halides of Li, Na, K, Al, Ga, In, Sn and Fe, and Al2Me6), ωB97M-V is off by a mean of 5 kJ/mol (3.1%), and passes the marks that were set beforehand."], "members": [{"member": "InHCl2 (Z = H)", "note": "The dimer is bridged by 2 Cl.", "ωB97M-V": 127.6, "PBE0-D3(BJ)": 124.3, "r²SCAN-D4": 129.8, "ωB97M(2)": 130.0, "CCSD(T)": 127.9}, {"member": "InMeCl2 (Z = Me)", "note": "It's within the check. The dimer is bridged by 2 Cl.", "ωB97M-V": 131.8, "PBE0-D3(BJ)": 127.8, "r²SCAN-D4": 132.8, "ωB97M(2)": 133.5, "CCSD(T)": 132.0}, {"member": "InEtCl2 (Z = Et)", "note": "It's within the check. The dimer is bridged by 2 Cl.", "ωB97M-V": 138.5, "PBE0-D3(BJ)": 134.7, "r²SCAN-D4": 138.7, "ωB97M(2)": 139.5, "CCSD(T)": 138.6}, {"member": "In(vinyl)Cl2 (Z = vinyl, vinyl)", "note": "The dimer is bridged by 2 Cl.", "ωB97M-V": 125.2, "PBE0-D3(BJ)": 122.1, "r²SCAN-D4": 125.9, "ωB97M(2)": 126.6, "CCSD(T)": 125.9}, {"member": "InFCl2 (Z = F)", "note": "It's within the check. The dimer is bridged by 2 F.", "ωB97M-V": 196.6, "PBE0-D3(BJ)": 184.3, "r²SCAN-D4": 196.9, "ωB97M(2)": 197.4, "CCSD(T)": 199.7}, {"member": "InCl3 (Z = Cl)", "note": "It's within the check. The dimer is bridged by 2 Cl.", "ωB97M-V": 124.3, "PBE0-D3(BJ)": 121.0, "r²SCAN-D4": 126.0, "ωB97M(2)": 127.3, "CCSD(T)": 124.8}, {"member": "InCl2Br (Z = Br)", "note": "It's within the check. The dimer is bridged by 2 Cl.", "ωB97M-V": 123.5, "PBE0-D3(BJ)": 120.2, "r²SCAN-D4": 124.4, "ωB97M(2)": 126.4, "CCSD(T)": 124.3}, {"member": "InCl2I (Z = I)", "note": "It's within the check. The dimer is bridged by 2 Cl.", "ωB97M-V": 123.0, "PBE0-D3(BJ)": 119.5, "r²SCAN-D4": 122.4, "ωB97M(2)": 125.8, "CCSD(T)": 123.7}, {"member": "InCl2(NH2) (Z = NH2, amido)", "note": "The dimer is bridged by 2 NH2.", "ωB97M-V": 240.3, "PBE0-D3(BJ)": 237.0, "r²SCAN-D4": 239.2, "ωB97M(2)": 245.2, "CCSD(T)": 243.2}, {"member": "InCl2(NMe2) (Z = NMe2, dimethylamido)", "note": "The dimer is bridged by 2 NMe2.", "ωB97M-V": 251.3, "PBE0-D3(BJ)": 242.0, "r²SCAN-D4": 245.5, "ωB97M(2)": 257.1, "CCSD(T)": 259.0}, {"member": "InCl2(NEtMe) (Z = NEtMe, ethylmethylamido)", "note": "The dimer is bridged by 2 NEtMe.", "ωB97M-V": 251.5, "PBE0-D3(BJ)": 242.4, "r²SCAN-D4": 243.6, "ωB97M(2)": 257.3, "CCSD(T)": 260.0}, {"member": "InCl2(NEt2) (Z = NEt2, diethylamido)", "note": "The dimer is bridged by 2 NEt2.", "ωB97M-V": 258.7, "PBE0-D3(BJ)": 247.3, "r²SCAN-D4": 247.9, "ωB97M(2)": 263.1, "CCSD(T)": 264.3}, {"member": "InCl2(OH) (Z = OH, hydroxo)", "note": "The dimer is bridged by 2 OH.", "ωB97M-V": 222.8, "PBE0-D3(BJ)": 211.9, "r²SCAN-D4": 219.3, "ωB97M(2)": 223.8, "CCSD(T)": 223.8}, {"member": "InCl2(OMe) (Z = OMe, methoxo)", "note": "The dimer is bridged by 2 OMe.", "ωB97M-V": 239.2, "PBE0-D3(BJ)": 225.9, "r²SCAN-D4": 231.6, "ωB97M(2)": 241.9, "CCSD(T)": 242.9}, {"member": "InCl2(OEt) (Z = OEt, ethoxo)", "note": "The dimer is bridged by 2 OEt.", "ωB97M-V": 245.7, "PBE0-D3(BJ)": 231.8, "r²SCAN-D4": 236.6, "ωB97M(2)": 247.9, "CCSD(T)": 248.7}, {"member": "InCl2(OtBu) (Z = OtBu, tert-butoxo)", "note": "The dimer is bridged by 2 OtBu.", "ωB97M-V": 264.9, "PBE0-D3(BJ)": 249.4, "r²SCAN-D4": 251.9, "ωB97M(2)": 263.4, "CCSD(T)": 264.2}, {"member": "InCl2(SH) (Z = SH, sulfanyl)", "note": "The dimer is bridged by 2 SH.", "ωB97M-V": 140.0, "PBE0-D3(BJ)": 144.1, "r²SCAN-D4": 142.8, "ωB97M(2)": 143.9, "CCSD(T)": 139.9}, {"member": "InCl2(SMe) (Z = SMe, methanethiolato)", "note": "The dimer is bridged by 2 SMe.", "ωB97M-V": 172.5, "PBE0-D3(BJ)": 176.0, "r²SCAN-D4": 173.1, "ωB97M(2)": 177.6, "CCSD(T)": 173.6}, {"member": "InCl2(OAc) (Z = OAc, acetato)", "note": "The dimer is bridged by 2 OAc.", "ωB97M-V": 107.6, "PBE0-D3(BJ)": 98.7, "r²SCAN-D4": 101.6, "ωB97M(2)": 103.3, "CCSD(T)": 105.0}], "agreement": {"margin": 4.0, "all methods": {"on_each_member's_sign": {"agree": 19, "disagree": 0}, "on_each_pair's_order": {"agree": 155, "disagree": 1, "too_close_to_tell": 15}}, "PBE0-D3(BJ) against ωB97M-V": {"on_each_member's_sign": {"agree": 19, "disagree": 0}, "on_each_pair's_order": {"agree": 157, "disagree": 1, "too_close_to_tell": 13}, "mean_difference": -6.56, "mean_absolute_difference_as_percent_of_the_mean_size": 4.0, "mean_absolute_difference_in_changes_between_members_as_percent_of_their_mean_size": 9.5}, "r²SCAN-D4 against ωB97M-V": {"on_each_member's_sign": {"agree": 19, "disagree": 0}, "on_each_pair's_order": {"agree": 156, "disagree": 0, "too_close_to_tell": 15}, "mean_difference": -2.89, "mean_absolute_difference_as_percent_of_the_mean_size": 2.2, "mean_absolute_difference_in_changes_between_members_as_percent_of_their_mean_size": 8.2}, "ωB97M(2) against ωB97M-V": {"on_each_member's_sign": {"agree": 19, "disagree": 0}, "on_each_pair's_order": {"agree": 156, "disagree": 0, "too_close_to_tell": 15}, "mean_difference": 2.42, "mean_absolute_difference_as_percent_of_the_mean_size": 1.7, "mean_absolute_difference_in_changes_between_members_as_percent_of_their_mean_size": 4.1}, "CCSD(T) against ωB97M-V": {"on_each_member's_sign": {"agree": 19, "disagree": 0}, "on_each_pair's_order": {"agree": 158, "disagree": 0, "too_close_to_tell": 13}, "mean_difference": 1.92, "mean_absolute_difference_as_percent_of_the_mean_size": 1.2, "mean_absolute_difference_in_changes_between_members_as_percent_of_their_mean_size": 4.6}}}]}